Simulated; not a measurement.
{"formula": "TmPaSe4", "space_group": "C2/m", "property": "effective masses", "method": {"name": "r²SCAN+rVV10 without spin–orbit coupling or phonons, as the bare bands' conductivity masses, averaged over each edge's carriers at 300 K", "program": "Our DFT code and BoltzTraP2 26.3.1"}, "notes": ["The layers lie in the bc plane.", "A carrier's mass is the harmonic mean over directions.", "The distance to the next band is the least at one k-point, among the states within 0.1 eV of the edge.", "Real 4f levels, which are left out, can lie within the gap, and then take the place of a band edge.", "Values are capped at 50 mₑ. A heavier mass is only rough, and the interpolation's noise can make it far too light.", "In reality an actinide's 5f bands are much changed by spin–orbit coupling and by correlation, which are left out, so the figures for any edge that is made of them are only a rough guide.", "Coordinates of k are in the reciprocal axes of the conventional cell.", "The remaining notes are on the crystal's structure and ground state.", "Few compounds of Pa have been made, so a missing competing phase is likelier than usual.", "Tm is calculated as trivalent, with its 4f electrons held in the core, so their moment and levels are left out. Its PAW file is pslibrary's, regenerated with an added f projector that was set by agreement with VASP.", "Tm's empty 4f level may really lie below the conduction band, and narrow the gap.", "The gap in r²SCAN+rVV10 is typically 20 to 30% too narrow, by our tests.", "With spin–orbit coupling a gap in r²SCAN+rVV10 is usually too narrow, so it needn't be nearer the real one than the gap without.", "The ground state's values with spin–orbit coupling are our DFT code's without it, plus the changes that VASP finds in r²SCAN, since our DFT code can't add it with our PAW files that hold 4f electrons in the core."], "caution": "Some of these results are doubtful; see the notes after them.", "values": {"electron_mass_mₑ": 7.0, "electron_masses_by_direction_mₑ": {"along b": 3.1, "at 3° from c": 11, "at 3° from the normal to the bc plane": "over 50"}, "electron_mass_within_layers_mₑ": 4.8, "electron_density_of_states_mass_mₑ": 12, "effective_density_of_conduction_states_at_300_K_per_cm3": 1.1e+21, "conduction_bottom_at": "zone-boundary point k = (0, 0, 0.5)", "distance_to_the_next_conduction_band_eV": 0.02, "hole_mass_mₑ": 0.69, "hole_masses_by_direction_mₑ": {"at 7° from the normal to the ab plane": 0.41, "along b": 0.67, "at 7° from a": 2.2}, "hole_mass_within_layers_mₑ": 0.62, "hole_density_of_states_mass_mₑ": 0.84, "effective_density_of_valence_states_at_300_K_per_cm3": 1.9e+19, "valence_top_at": "zone-boundary point k = (1, 0, −0.5)", "distance_to_the_next_valence_band_eV": 0.7}, "structure": {"cell": {"a": 14.205, "b": 4.124, "c": 6.97, "beta": 119.86}, "sites": [["Tm", "2a", 0, 0, 0], ["Pa", "2d", 0, 0.5, 0.5], ["Se", "4i", 0.1245, 0, 0.7863], ["Se", "4i", 0.3785, 0, 0.7045]], "relaxed_in": "r²SCAN+rVV10", "starting_structure": "a calculated one from the Alexandria database"}, "ground_state": {"method": "r²SCAN+rVV10", "program": "our DFT code", "energy_above_hull_meV_per_atom": 22, "magnetic_order_without_4f_moments": "none"}, "notes_on_the_results": {"notes": ["The conduction band comes within 0.02 eV of its bottom at the zone-boundary point k = (1, 0, −0.5) too.", "Electrons, whose edge lies at the zone-boundary point k = (0, 0, 0.5): 3.08 mₑ along b, 10.9 at 3° from c and 100 at 3° from the normal to the bc plane, with a harmonic mean of 7.04. Within the layers the mass runs from 3.08 mₑ along b to 10.9 along c, with a harmonic mean of 4.81. Their band comes within 0.02 eV of that edge at the zone-boundary point k = (1, 0, −0.5), where the gap counts as direct. Their density-of-states mass, with all bands and valleys, is 12.2 mₑ. At the edge's own wavevector, the next band lies 0.21 eV higher. Among the states within 0.1 eV of the edge, that vertical distance falls to about 0.02 eV.", "HSE06 puts the conduction bottom at zone-boundary point k = (0.5, 0.5, 0), so the electrons' masses may differ from these.", "The remaining notes are on the crystal's structure and ground state.", "The ground state's band edges weren't searched for again with spin–orbit coupling, so its gap with that may be too wide."], "on_the_method": {"known_error": "We have no test on bands as narrow as its electrons', whose masses depend strongly on the functional, and whose real carriers often hop as small polarons."}}, "run_times": {"this_property": ["Our DFT code, r²SCAN+rVV10 single point with band energies, 2 runs (6 atoms, 48 k-points): 9 s (bands at 1 k-point) and 18 s (bands at 85 k-points) on 4 vCPUs (Intel Xeon).", "Our DFT code, r²SCAN+rVV10 single point with band energies, 4 runs (6 atoms, 48 k-points): from 4 s (bands at 261 k-points) to 21 s (bands at 320 k-points) on 16 vCPUs, summing to 56 s.", "BoltzTraP2, band interpolation and Boltzmann transport (6 atoms, 7 bands, 594 irreducible k-points): 10 s on 4 vCPUs (AMD EPYC).", "Together these used 17 vCPU-minutes."]}}